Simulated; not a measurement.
{"formula": "Y6Bi2SbSe3", "space_group": "C2/m", "property": "Bader charges", "method": {"name": "r²SCAN+rVV10, with Bader's analysis of the density", "program": "our DFT code", "known_error": "In our tests on over 100 crystals, our DFT code's and VASP's mean charges of an element differed by 0.01 e in the median, and by about 0.3 e at most, in perchlorates, where our DFT code's match a calculation with all the electrons."}, "notes": ["A Bader charge is not an oxidation state: in a salt it's usually smaller, and in an alloy it also counts how the atoms share the space.", "Our own script averages the atoms' charges, and gives any maximum of the density on a bond between two like atoms of a non-metal or metalloid to those atoms.", "Electrons between the atoms, as in an electride, count as an atom's unless the density has a maximum there.", "The values leave out spin–orbit coupling."], "values": {"mean_charges_e": {"Y": 1.7, "Bi": -1.73, "Sb": -1.85, "Se": -1.63}, "mean_basin_volumes_Å3": {"Y": 16.7, "Bi": 41.6, "Sb": 40.7, "Se": 33.4}}, "structure": {"cell": {"a": 18.486, "b": 4.247, "c": 8.482, "beta": 103.09}, "sites": [["Y", "4i", 0.1621, 0, 0.5943], ["Y", "4i", 0.1684, 0, 0.0721], ["Y", "4i", 0.4958, 0, 0.2541], ["Bi", "4i", 0.3331, 0, 0.6658], ["Sb", "2a", 0, 0, 0], ["Se", "2c", 0, 0, 0.5], ["Se", "4i", 0.3326, 0, 0.1658]], "relaxed_in": "r²SCAN+rVV10", "starting_structure": "a calculated one from the Alexandria database"}, "ground_state": {"method": "r²SCAN+rVV10", "program": "our DFT code", "energy_above_hull_meV_per_atom": 19, "magnetic_order": "none"}, "run_times": {"this_property": ["Our DFT code, r²SCAN+rVV10 single point with Bader charges (12 atoms, 288 k-points): 17 s on 16 vCPUs (AMD EPYC)."]}}